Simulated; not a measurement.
{"formula": "Sr2CaMg", "space_group": "Imm2", "property": "electric field gradients and quadrupole couplings", "method": {"name": "r²SCAN", "program": "dft", "known_error": "In our tests on 74 crystals, 83 quadrupole couplings of various elements lay typically 10% from the measured ones, and within 25% four times in five, though small ones can be far off."}, "notes": ["The gradients are for atoms at rest. Vzz is the tensor's principal value of largest size. A coupling is the size of eQVzz/h, for the isotope's tabulated quadrupole moment Q (Stone, IAEA, INDC(NDS)-0833, 2021). A site's number counts its element's sites in the structure's order."], "caution": "Some of these results are doubtful; see the notes after them.", "structure": {"cell": {"a": 4.241, "b": 6.399, "c": 12.883}, "sites": [["Sr", "2a", 0, 0, 0], ["Sr", "2b", 0, 0.5, 0.2124], ["Ca", "2a", 0, 0, 0.4311], ["Mg", "2b", 0, 0.5, 0.7253]], "relaxed_in": "r²SCAN", "starting_structure": "a calculated one from the Alexandria database"}, "values": {"sites": {"Sr1": {"Vzz_1e21_V_per_m2": 1.08, "asymmetry": 0.49, "isotope": "87Sr", "quadrupole_coupling_size_MHz": 7.93, "highest_NQR_line_MHz": 1.3}, "Sr2": {"Vzz_1e21_V_per_m2": -2.61, "asymmetry": 0.09, "isotope": "87Sr", "quadrupole_coupling_size_MHz": 19.2, "highest_NQR_line_MHz": 3.21}, "Ca": {"Vzz_1e21_V_per_m2": 1.03, "asymmetry": 0.05, "isotope": "43Ca", "quadrupole_coupling_size_MHz": 1.02, "highest_NQR_line_MHz": 0.218}, "Mg": {"Vzz_1e21_V_per_m2": -0.43, "asymmetry": 0.18, "Vzz_axis": "along b", "isotope": "25Mg", "quadrupole_coupling_size_MHz": 2.07, "highest_NQR_line_MHz": 0.619}}}, "ground_state": {"method": "r²SCAN", "program": "dft", "energy_above_hull_meV_per_atom": 68, "magnetic_order": "none"}, "notes_on_the_results": {"notes": ["At Sr1, Sr2 and Ca, a coarser mesh of k-points may change the gradient by up to a quarter, or by 0.04 × 10²¹ V/m² where it is small.", "The remaining notes are on the crystal's structure and ground state.", "Another structure of this formula, one from Alexandria in space group P4/mmm, lies 25 meV per atom below the crystal."]}, "run_times": {"this_property": ["r²SCAN single point with electric field gradients, 2 runs (4 atoms): 13 s (2,560 k-points) and 37 s (6,000 k-points) on 16 vCPUs (Intel Xeon)."]}}